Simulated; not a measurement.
{"formula": "Ba5V5O14", "space_group": "C2/m", "property": "a calculation that gave no result", "of": {"calculation": "a core-hole calculation", "settings": {"element": "V", "functional": "r2scan+u"}}, "method": {"name": "a core-hole calculation in r²SCAN+U, for the crystal as relaxed in r²SCAN+U (U = 1 eV on V)", "program": "dft"}, "notes": ["The remaining notes are on the crystal's structure and ground state.", "In our tests on oxides, the gap in r²SCAN with a U missed measured ones by 0.5 eV on average, and was about as often too wide as too narrow.", "r²SCAN+U can choose the wrong magnetic order, or give one to a crystal that really has none.", "With a U, an order of the d orbitals can distort a crystal far more than it really does."], "caution": "The crystal's structure or ground state is in some doubt; see the notes after the results.", "structure": {"cell": {"a": 10.06, "b": 5.773, "c": 12.056, "beta": 90.17}, "sites": [["Ba", "2a", 0, 0, 0], ["Ba", "4i", 0.3331, 0, 0.5701], ["Ba", "4i", 0.3337, 0, 0.2395], ["V", "2c", 0, 0, 0.5], ["V", "4i", 0.0019, 0, 0.2873], ["V", "4i", 0.3324, 0, 0.8689], ["O", "4i", 0.1545, 0, 0.3963], ["O", "4i", 0.1696, 0, 0.816], ["O", "4i", 0.3332, 0, 0.0091], ["O", "8j", 0.0761, 0.2268, 0.6016], ["O", "8j", 0.0861, 0.2554, 0.1839]], "relaxed_in": "r²SCAN+U (U = 1 eV on V)", "starting_structure": "a calculated one from the Materials Project"}, "ground_state": {"method": "r²SCAN+U", "program": "dft", "energy_above_hull_meV_per_atom": 3, "magnetic_order": "ferromagnetic", "kind_of_order_is_decided_in_this_method": false}, "notes_on_the_results": {"notes": ["The DFT code gave no binding energy, since with the hole the supercell's moments or occupations changed by more than it allows for a hole.", "The remaining notes are on the crystal's structure and ground state.", "The crystal's structure is within 0.1 Å of space group P-3m1.", "The crystal's relaxation began in space group P-3m1 with 24 atoms in the primitive cell, and didn't keep that symmetry.", "The lowest calculated mixture of competing phases rests on the fitted energy of V, with which that metal's compounds are usually off by 0.1 eV for each of its atoms, and seldom by over 0.3. Alloys and other metal-rich compounds of V are left out in r²SCAN+U, and one of them might lower the mixture.", "The magnetic order is undecided, since the lowest states are too close to rank with confidence."]}, "run_times": {"this_calculation": ["r²SCAN+U single point (24 atoms, 24 k-points, spin-polarised): 13 s on 4 vCPUs (AMD EPYC).", "PBEsol+U DFPT permittivity and Born charges with their ground state (24 atoms, 96 k-points, 256-point k-mesh for the field's response in a reduced basis, spin-polarised): 13 min on 32 vCPUs (AMD EPYC).", "pydefect, image-charge correction: 2 s on 4 vCPUs (Intel Xeon).", "r²SCAN+U ΔSCF core-level binding energy from a ground state and a core-hole run, with its final state rejected (72 atoms, 8 k-points, spin-polarised): 1.8 min on 16 vCPUs (AMD EPYC).", "Together these used 7.3 vCPU-hours."]}}